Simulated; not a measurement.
{"formula": "Y2SiBr2", "space_group": "R-3m", "property": "orbital make-up of the electronic states", "method": {"name": "r²SCAN+rVV10, with Löwdin's projections of the states", "program": "our DFT code", "known_error": "In our tests on 61 crystals, our DFT code and VASP agreed within 0.05 eV on a centre and 1 point on a share nine times in ten, but another choice of orbitals often changes a share by 10 to 60% of itself, and typically moves a centre by 0.1 eV, or by 0.3 for an early metal's d and 0.7 for a metal's p."}, "notes": ["Our DFT code projects the states on free atoms' orbitals, made orthogonal by Löwdin's method, and our own script averages over energy, so counts and shares are approximate.", "A shell's centre is the mean energy of the middle 80% of its filled states, over all its element's atoms, and its marks are the means around their 10% and 90% points. Its count includes its share of the bonds, so a formally empty shell has one too.", "Energies are from the valence-band top, and states are counted down to −17 eV. A shell may have gaps between its marks, so its centre is a mean and needn't be a level. Weight in a distant band can pull a mark far out, and the centre too.", "The shares of the highest filled and the lowest empty state are means over any states that are degenerate with them. Those within 0.3 eV can differ, since a flatter band nearby can outweigh that state.", "The rest of the states lies in shells that aren't named, such as most elements' outer s, or in no orbital, as between the atoms. Most metals' empty p shells aren't projected on, so their neighbours' counts and shares take in part of that weight.", "The d shell of Y is wide enough to take in part of the neighbours' states, so its weight in the filled states can be too high.", "These states are calculated without spin–orbit coupling, which would split Br 4p."], "caution": "The crystal's structure or ground state is in some doubt; see the notes after the results.", "values": {"filled_shells": {"Y 4d": {"electrons_per_atom": 1.9, "centre_eV": null, "lower_mark_eV": null, "upper_mark_eV": -0.5}, "Si 3p": {"electrons_per_atom": 3.3, "centre_eV": -1.29, "lower_mark_eV": -2.6, "upper_mark_eV": -0.5}, "Br 4p": {"electrons_per_atom": 5.4, "centre_eV": -4.4, "lower_mark_eV": -5.2, "upper_mark_eV": -3.7}}, "shares_within_0.3_eV_of_the_valence_band_top_percent": {"Si 3p": 48, "Y 4d": 44, "Br 4p": 6, "the rest": 1}, "shares_within_0.3_eV_of_the_conduction_band_bottom_percent": {"Y 4d": 87, "Br 4p": 6, "Si 3p": 4, "the rest": 3}, "shares_of_the_highest_filled_state_percent": {"Si 3p": 49, "Y 4d": 40, "Br 4p": 10, "the rest": 1}, "shares_of_the_lowest_empty_state_percent": {"Y 4d": 92, "Br 4p": 5, "the rest": 4}}, "structure": {"cell": {"a": 4.1, "c": 29.383}, "sites": [["Y", "6c", 0, 0, 0.3875], ["Si", "3a", 0, 0, 0], ["Br", "6c", 0, 0, 0.2194]], "relaxed_in": "r²SCAN+rVV10", "starting_structure": "a calculated one, made by putting other elements into a structure from the Materials Project or the Crystallography Open Database and relaxing it with the learned potential PET-OMat"}, "ground_state": {"method": "r²SCAN+rVV10", "program": "our DFT code", "energy_above_hull_meV_per_atom": 0, "magnetic_order": "none"}, "notes_on_the_results": {"notes": ["Part of Y 4d lies far down, among the s bands, which pull its lower mark down to −8.2 eV, and can pull its centre too, which comes out at −2.75 eV, so neither is given as a value.", "The remaining notes are on the crystal's structure and ground state.", "In r²SCAN+rVV10, a gap as narrow as this crystal's is often half the real one, or less."]}, "run_times": {"this_property": ["Our DFT code, r²SCAN+rVV10 single point with density of states (5 atoms, 8×8×8 k-mesh, 16×16×16 k-mesh for the density of states): 22 s on 16 vCPUs (Intel Xeon)."]}}